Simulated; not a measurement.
{"formula": "BaCuTeF", "space_group": "P4/nmm", "property": "relaxed structure and ground state", "method": {"name": "r²SCAN-L", "program": "VASP 6.6.1", "in_general": "The crystal is relaxed with density functional theory in VASP, a plane-wave PAW code, using r²SCAN-L, a meta-GGA functional that takes the density's Laplacian in place of the orbitals' kinetic energy, with spin. DFT starts from a learned potential's guess (PET-MAD or PET-OMat) where that lies near the starting structure, and from the starting structure too where the guess goes far. A few collinear magnetic orders are tried wherever a moment survives, and the relaxation keeps the starting symmetry unless such an order lowers it. All this is at 0 K, for perfectly ordered crystals, without zero-point energy, spin–orbit coupling, a Hubbard U or long-range dispersion forces. VASP gives the energies, forces and stresses, and our own optimiser moves the atoms and the cell, with the stress corrected for the finite cutoff. With moments it converges badly in VASP at these settings. In our tests on 16 small magnets a tenth of its runs failed, and only four crystals had a result after four or more hours on 16 CPUs. Four elements that it doesn't take here converged in it to energies that seem too low by over 0.1 eV per atom, and a compound could do the same.", "caveats": ["Spin–orbit coupling, which is left out, may narrow this gap. In our tests on 257 tellurides, pooled over methods from PBE and r²SCAN to hybrids and G₀W₀, it took 0.2 eV off the gap in the median, and up to 0.6.", "In our tests this functional took one or more elements, which it isn't run on, to energies that seem too low by over 0.1 eV per atom. A compound could do the same."]}, "structure": {"origin_choice": 2, "cell": {"a": 4.425, "c": 9.403}, "sites": [["Ba", "2c", 0.25, 0.25, 0.3434], ["Cu", "2a", 0.75, 0.25, 0], ["Te", "2c", 0.25, 0.25, 0.8385], ["F", "2b", 0.75, 0.25, 0.5]], "relaxed_in": "r²SCAN-L", "starting_structure": "a calculated one from the Materials Project", "before_relaxation": {"space_group": "P4/nmm", "origin_choice": 2, "cell": {"a": 4.449, "c": 9.527}, "sites": [["Ba", "2c", 0.25, 0.25, 0.3412], ["Cu", "2a", 0.75, 0.25, 0], ["Te", "2c", 0.25, 0.25, 0.8409], ["F", "2b", 0.75, 0.25, 0.5]]}}, "values": {"volume_Å3_per_atom": 23.02, "density_g_per_cm3": 6.27, "formation_energy_eV_per_atom": -2.056, "band_gap_eV": 1.17, "least_direct_gap_eV": 1.17, "magnetic_order": "none"}, "notes_on_the_results": {"notes": ["Relaxed BaCuTeF: space group P4/nmm, 8 atoms in the primitive cell, 23.02 Å³ per atom, 6.27 g/cm³", "Neighbours: Ba has 4 F at 2.66 Å and 4 Te at 3.57 Å [BaF₄Te₄ square antiprism]. Cu has 4 Te at 2.68 Å and 4 Cu at 3.13 Å [CuTe₄ tetrahedron]. Te has 4 Cu at 2.68 Å and 4 Ba at 3.57 Å. F has 4 Ba at 2.66 Å. The shortest Ba–Cu distance is 3.91 Å.", "Formation energy: −2.056 eV per atom, from bcc Ba (space group Im-3m), fcc Cu (space group Fm-3m), trigonal Te (space group P3_121) and F₂ molecules.", "Magnetism: no moments survive from a start with parallel spins.", "Band gap (r²SCAN-L): 1.17 eV, direct, at Γ. Spin–orbit coupling, which is left out, may narrow this gap. In our tests on 257 tellurides, pooled over methods from PBE and r²SCAN to hybrids and G₀W₀, it took 0.2 eV off the gap in the median, and up to 0.6."]}, "run_times": {"this_calculation": ["VASP, r²SCAN-L single point, 2 runs (8 atoms): 3.9 min (32 k-points, spin-polarised, light settings) and 12 min (100 k-points) on 4 vCPUs (AMD EPYC).", "The learned potential PET-OMat, finite-difference Hessian to precondition DFT's relaxation (8 atoms): 13 s on 4 vCPUs (AMD EPYC).", "VASP, r²SCAN-L relaxation (8 atoms, 32 k-points, 3 steps): 7.5 min on 4 vCPUs (Intel Xeon).", "VASP, r²SCAN-L single point with band energies (8 atoms, 75 k-points, bands at 61 k-points): 4.9 min on 4 vCPUs (Intel Xeon).", "Together these used 1.9 vCPU-hours."]}}